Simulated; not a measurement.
{"formula": "CaSF", "space_group": "Cmce", "property": "Bader charges", "method": {"name": "r²SCAN, with Bader's analysis of the density", "program": "our DFT code", "known_error": "In our tests on over 100 crystals, our DFT code's and VASP's mean charges of an element differed by 0.01 e in the median, and by about 0.3 e at most, in perchlorates, where our DFT code's match a calculation with all the electrons."}, "notes": ["A Bader charge is not an oxidation state: in a salt it's usually smaller, and in an alloy it also counts how the atoms share the space.", "Our own script averages the atoms' charges, and gives any maximum of the density on a bond between two like atoms of a non-metal or metalloid to those atoms.", "The remaining notes are on the crystal's structure and ground state.", "The gap in r²SCAN is typically 20 to 30% too narrow, by our tests."], "values": {"mean_charges_e": {"Ca": 1.61, "S": -0.75, "F": -0.86}, "mean_basin_volumes_Å3": {"Ca": 12.3, "S": 24.5, "F": 14.8}}, "structure": {"cell": {"a": 12.384, "b": 5.78, "c": 5.768}, "sites": [["Ca", "8d", 0.1505, 0, 0], ["S", "8f", 0, 0.1282, 0.3715], ["F", "8e", 0.25, 0.2635, 0.25]], "relaxed_in": "r²SCAN", "starting_structure": "a calculated one from the Alexandria database"}, "ground_state": {"method": "r²SCAN", "program": "our DFT code", "energy_above_hull_meV_per_atom": 52, "magnetic_order": "none"}, "run_times": {"this_property": ["Our DFT code, r²SCAN single point with Bader charges (12 atoms, 200 k-points): 13 s on 4 vCPUs (AMD EPYC)."]}}